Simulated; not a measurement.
{"formula": "AlAsO4", "space_group": "I4_1md", "property": "band gap", "method": {"name": "HSE06, without phonons or spin–orbit coupling, but for the values that name the coupling", "program": "dft", "known_error": "In our tests on 150 semiconductors to which it gave 1 to 4 eV, HSE06 missed the measured gap by 0.3 eV on average, and was up to about 1 eV too narrow in ionic ones."}, "caution": "The crystal's structure or ground state is in some doubt; see the notes after the results.", "values": {"band_gap_eV": 2.9, "gap_type": "direct", "valence_top_at": "Γ", "conduction_bottom_at": "Γ", "least_direct_gap_eV": 2.9, "band_gap_with_spin_orbit_eV": 2.91}, "structure": {"cell": {"a": 6.166, "c": 5.658}, "sites": [["Al", "4a", 0, 0, 0], ["As", "4a", 0, 0, 0.4805], ["O", "8b", 0, 0.1906, 0.7352], ["O", "8b", 0, 0.1954, 0.2514]], "relaxed_in": "r²SCAN", "starting_structure": "a calculated one from the Open Quantum Materials Database"}, "ground_state": {"method": "r²SCAN", "program": "dft", "energy_above_hull_meV_per_atom": 22, "band_gap_eV": 1.67, "magnetic_order": "none"}, "notes_on_the_results": {"notes": ["The gap with spin–orbit coupling is HSE06's, plus the 0.01 eV that the coupling adds to the gap in r²SCAN on this structure.", "The remaining notes are on the crystal's structure and ground state.", "The crystal lies 22 meV per atom above another structure of this formula, a measured one (COD 9008401) in space group P3_221."]}, "run_times": {"this_property": ["HSE06 single point (12 atoms, 5×5×5 k-mesh): 10 s on 16 vCPUs (Intel Xeon).", "r²SCAN+SOC single point with band energies (12 atoms, 5×5×5 k-mesh, with a search for the band edges over many further k-points): 9 s on 16 vCPUs (AMD EPYC).", "Together these used 5.1 vCPU-minutes.", "Of these, the runs added for a study of the band edges with spin–orbit coupling (methods run: r²SCAN+SOC) used 2.4 vCPU-minutes.", "A calculation may also rest on runs that weren't added for it."]}}